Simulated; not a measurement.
{"formula": "In8As7P", "space_group": "F-43m", "property": "point defect", "of": {"defect": "As on P's site"}, "method": {"name": "HSE06 supercell at one k-point, with the atoms held where r²SCAN+rVV10 left them after a search in PBEsol, and corrected for its size", "program": "VASP 6.6.1, with our DFT code for the band gap and the permittivities, and pydefect 0.10.1 for the correction", "known_error": "This sort of defect wasn't checked systematically, but donors' levels deeper than 0.1 eV were 0.3 eV from measured ones on average, and anion vacancies' 0.5 eV."}, "notes": ["Charges from +2 to −2 were calculated, in a supercell of 64 atoms whose images lie 12.1 Å apart. There, at one mean-value k-point, away from Γ, VASP relaxed eleven defect structures with PBEsol, and then, with r²SCAN+rVV10, the best at each charge that the defect held. A relaxation stops, often at its first step in the second functional, once it is predicted to gain under 4 meV more in the first or 8 meV in the second, and that gain is counted. One that runs out of steps may have up to 50 meV left. The size correction (after Kumagai and Oba) uses a static permittivity of 14.5, from our DFT code's perturbation theory with r²SCAN. That functional gives this crystal a direct gap of only 0.26 eV, so the permittivity is a rough one, from a coarse k-mesh that avoids the points of high symmetry.", "VASP then ran HSE06 on one of the defect's structures and on the perfect cell, with the atoms held. Those are the states that were stable in r²SCAN or might become so, and the hybrid hasn't tested any other charge. The valence-band top is the perfect cell's highest level, moved by r²SCAN's step from its k-point to the true top, and the gap of 0.5 eV is HSE06's by our DFT code.", "An electron that might trap itself beside it wasn't sought. Only the nearest neighbours are listed, so longer bonds may be left out."], "caution": "The crystal's structure or ground state is in some doubt; see the notes after the results.", "values": {"host_band_gap_eV": 0.53, "stable_charges": [0], "transition_levels": []}, "structure": {"cell": {"a": 12.114}, "sites": [["In", "16e", 0.1251, 0.1251, 0.1251], ["In", "16e", 0.6228, 0.6228, 0.6228], ["As", "4a", 0, 0, 0], ["As", "24g", 0.5004, 0.25, 0.25], ["P", "4b", 0.5, 0.5, 0.5]], "relaxed_in": "r²SCAN+rVV10", "starting_structure": "an ordered model of a disordered alloy, made by putting other elements into a structure from the Materials Project or the Crystallography Open Database and relaxing it with the learned potential PET-OMat"}, "ground_state": {"method": "r²SCAN+rVV10", "program": "our DFT code", "energy_above_hull_meV_per_atom": 2, "magnetic_order": "none"}, "notes_on_the_results": {"notes": ["The defect is neutral at every Fermi level, with no level found in the gap. No positive state was found to be stable in the gap. No negative state was found to be stable in the gap.", "Counting from the valence-band top, the study from r²SCAN+rVV10's energies, in the same gap, has no level in the gap.", "At a charge of 0, it has 4 In at 2.64 Å, where P had 4 In at 2.58 Å.", "The remaining notes are on the crystal's structure and ground state.", "In r²SCAN+rVV10, a gap as narrow as this crystal's is often half the real one, or less."]}, "run_times": {"this_property": ["Our DFT code, r²SCAN single point, 2 runs (16 atoms): 9 s (3×3×3 k-mesh) and 18 s (5×5×5 k-mesh) on 4 vCPUs (AMD EPYC).", "Our DFT code, r²SCAN single point with band energies (16 atoms, 4×4×4 k-mesh, bands at 32 k-points): 14 s on 16 vCPUs (AMD EPYC).", "Our DFT code, r²SCAN single point with band energies, 3 runs (16 atoms, 4×4×4 k-mesh): from 13 s (bands at 2 k-points) to 17 s (bands at 4 k-points) on 4 vCPUs (AMD EPYC), summing to 45 s.", "Our DFT code, HSE06 single point (16 atoms, 4×4×4 k-mesh): 1.7 min on 16 vCPUs (AMD EPYC).", "Our DFT code, HSE06 single point with band energies (16 atoms, 4×4×4 k-mesh, bands at 2 k-points): 2.8 min on 16 vCPUs (AMD EPYC).", "Our DFT code, r²SCAN DFPT permittivity and Born charges with their ground state (16 atoms, 3×3×3 k-mesh): 91 s on 16 vCPUs (AMD EPYC).", "Our DFT code, r²SCAN DFPT Γ-point phonons with their ground state (16 atoms, 3×3×3 k-mesh): 12 min on 16 vCPUs (AMD EPYC).", "pydefect, finite-size charge corrections, 10 runs: 2 s each on 4 vCPUs (Intel Xeon), summing to 20 s.", "Its runs, timed or not, include those on the perfect crystal, and the semilocal search for the defect's structures."]}}